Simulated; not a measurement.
{"formula": "Ba3NdRu2O9", "space_group": "P6_3/m", "property": "orbital make-up of the electronic states", "method": {"name": "r²SCAN, with Löwdin's projections of the states", "program": "our DFT code", "known_error": "In our tests on 61 crystals, our DFT code and VASP agreed within 0.05 eV on a centre and 1 point on a share nine times in ten, but another choice of orbitals often changes a share by 10 to 60% of itself, and typically moves a centre by 0.1 eV, or by 0.3 for an early metal's d and 0.7 for a metal's p."}, "notes": ["Our DFT code projects the states on free atoms' orbitals, made orthogonal by Löwdin's method, and our own script averages over energy, so counts and shares are approximate.", "A shell's centre is the mean energy of the middle 80% of its filled states, over all its element's atoms, and its marks are the means around their 10% and 90% points. Its count includes its share of the bonds, so a formally empty shell has one too.", "What a shell has below the lowest energy that is counted, as in the 2s bands of N, O and F, is left out, so its count can be short.", "Energies are from the valence-band top, and states are counted down to −12 eV, or −17 for Ba 5p. A shell may have gaps between its marks, so its centre is a mean and needn't be a level. Weight in a distant band can pull a mark far out, and the centre too.", "The shares of the highest filled and the lowest empty state are means over any states that are degenerate with them. Those within 0.3 eV can differ, since a flatter band nearby can outweigh that state.", "The rest of the states lies in shells that aren't named, such as most elements' outer s, or in no orbital, as between the atoms. Most metals' empty p shells aren't projected on, so their neighbours' counts and shares take in part of that weight.", "The empty d shell of Ba is projected on for the shares, and not for the counts.", "The d shells of Ba and Nd are wide enough to take in part of the neighbours' states, so their weight in the filled states can be too high.", "These states are calculated without spin–orbit coupling, which would split Ba 5p.", "The remaining notes are on the crystal's structure and ground state.", "Nd is calculated as trivalent, with its 4f electrons held in the core, so their moment and levels are left out. Its PAW file is pslibrary's, regenerated with an added f projector that was set by agreement with VASP.", "r²SCAN can choose the wrong magnetic order, or give one to a crystal that really has none."], "caution": "The crystal's structure or ground state is in some doubt; see the notes after the results.", "values": {"filled_shells": {"Ba 5p": {"electrons_per_atom": 5.9, "centre_eV": -12.21, "lower_mark_eV": -12.4, "upper_mark_eV": -11.5}, "Nd 5d": {"electrons_per_atom": 1.4, "centre_eV": -3.71, "lower_mark_eV": -5.9, "upper_mark_eV": -1.5}, "Ru 4d": {"electrons_per_atom": 5.7, "centre_eV": -4.3, "lower_mark_eV": -6.3, "upper_mark_eV": -0.5}, "O 2p": {"electrons_per_atom": 5.0, "centre_eV": -3.28, "lower_mark_eV": -5.7, "upper_mark_eV": -1.5}}, "shares_within_0.3_eV_of_the_valence_band_top_percent": {"Ru 4d": 55, "O 2p": 38, "Ba 5d": 3, "Nd 5d": 2, "the rest": 3}, "shares_within_0.3_eV_of_the_conduction_band_bottom_percent": {"Ru 4d": 68, "O 2p": 23, "Nd 5d": 5, "Ba 5d": 3, "the rest": 2}, "shares_of_the_highest_filled_state_percent": {"O 2p": 47, "Ru 4d": 46, "Ba 5d": 4, "the rest": 3}, "shares_of_the_lowest_empty_state_percent": {"Ru 4d": 71, "O 2p": 15, "Nd 5d": 10, "Ba 5d": 2, "the rest": 1}}, "structure": {"cell": {"a": 5.962, "c": 14.855}, "sites": [["Ba", "2a", 0, 0, 0.25], ["Ba", "4f", "1/3", "2/3", 0.1068], ["Nd", "2b", 0, 0, 0], ["Ru", "4f", "1/3", "2/3", 0.664], ["O", "6h", 0.4928, 0.0224, 0.25], ["O", "12i", 0.1574, 0.3558, 0.5936]], "relaxed_in": "r²SCAN", "starting_structure": "a measured one from the Crystallography Open Database"}, "ground_state": {"method": "r²SCAN", "program": "our DFT code", "energy_above_hull_meV_per_atom": 0, "magnetic_order_without_4f_moments": "antiferromagnetic"}, "notes_on_the_results": {"notes": ["The highest energy at which Ba 5p holds most of the states is −11.87 eV, and the next band begins 5.30 eV above that.", "The remaining notes are on the crystal's structure and ground state.", "The crystal's relaxation began in space group C2/c with 30 atoms in the primitive cell, and ended within 0.03 Å of the higher symmetry of space group P6_3/m.", "Without a U, the gap in r²SCAN of a compound with moments on an open d shell can be several times too narrow.", "The ground state leaves out spin–orbit coupling, which is strong on Ru, and can change or remove the moments, and with them the order and any gap."]}, "run_times": {"this_property": ["Our DFT code, r²SCAN single point with density of states, 2 runs (60 atoms, 45 k-points, 240-point k-mesh for the density of states, spin-polarised): 20 to 28 min each on 16 vCPUs.", "Of these, the runs added for the analysis of the shells (methods run: r²SCAN) used 7.4 vCPU-hours.", "Of these, the runs added for the analysis of the band edges (methods run: r²SCAN) used 5.3 vCPU-hours.", "A calculation may also rest on runs that weren't added for it."]}}